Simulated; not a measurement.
{"formula": "InSbS", "space_group": "C2/m", "property": "point defect", "of": {"defect": "Se on S's site"}, "method": {"name": "HSE06 supercell at one k-point, with the atoms held where r²SCAN+rVV10 left them after a search in PBEsol, and corrected for its size", "program": "VASP 6.6.1, with our DFT code for the band gap and the permittivities, and pydefect 0.10.1 for the correction", "known_error": "This sort of defect wasn't checked systematically, but donors' levels deeper than 0.1 eV were 0.3 eV from measured ones on average, and anion vacancies' 0.5 eV."}, "notes": ["Charges from +2 to −2 were calculated, in a supercell of 48 atoms whose images lie 11.2 Å apart. There, at one mean-value k-point, away from Γ, VASP relaxed 17 defect structures with PBEsol, and then, with r²SCAN+rVV10, the best at each charge that the defect held. A relaxation stops, often at its first step in the second functional, once it is predicted to gain under 4 meV more in the first or 8 meV in the second, and that gain is counted. One that runs out of steps may have up to 50 meV left. The size correction (after Kumagai and Oba) uses a static permittivity of 7.8 to 12.8 by axis.", "An electron that might trap itself beside it wasn't sought. Only the nearest neighbours are listed, so longer bonds may be left out.", "The remaining notes are on the crystal's structure and ground state.", "Without spin–orbit coupling, a narrow gap in r²SCAN+rVV10 of a compound of Sb, Te, Hg or Tl can be too wide as well as too narrow."], "caution": "The crystal's structure or ground state is in some doubt; see the notes after the results.", "structure": {"cell": {"a": 12.235, "b": 3.984, "c": 7.87, "beta": 112.81}, "sites": [["In", "4i", 0.176, 0, 0.1063], ["Sb", "4i", 0.1584, 0, 0.448], ["S", "4i", 0.3891, 0, 0.1122]], "relaxed_in": "r²SCAN+rVV10", "starting_structure": "a calculated one from the Alexandria database"}, "values": {"host_band_gap_eV": 1.41, "stable_charges": [0], "transition_levels": []}, "ground_state": {"method": "r²SCAN+rVV10", "program": "our DFT code", "energy_above_hull_meV_per_atom": 57, "magnetic_order": "none"}, "notes_on_the_results": {"notes": ["VASP then ran HSE06 on three of the defect's structures and on the perfect cell, with the atoms held. Those are the states that were stable in r²SCAN or might become so, and the hybrid hasn't tested any other charge. The valence-band top is the perfect cell's highest level, moved by r²SCAN's step from its k-point to the true top, and the gap of 1.4 eV is HSE06's by our DFT code. These values leave out spin–orbit coupling, which narrows the ground state's gap by 0.06 eV.", "The defect is neutral at every Fermi level, with no level found in the gap. No positive state was found to be stable in the gap. No negative state was found to be stable in the gap (though the crossing (0/−2) lies only 0.17 eV inside the conduction band).", "Counting from the valence-band top, the study from r²SCAN+rVV10's energies, in the same gap, has no level in the gap.", "At a charge of 0, it has 3 In at 2.66 to 2.71 Å, where S had 3 In at 2.55 to 2.59 Å.", "The remaining notes are on the crystal's structure and ground state.", "The crystal lies 57 meV per atom above another structure of this formula, one from our own calculations in space group Pnma."]}, "run_times": {"this_property": ["Our DFT code, r²SCAN single point, 2 runs (6 atoms): 3 s (60 k-points) and 10 s (240 k-points) on 4 vCPUs.", "Our DFT code, r²SCAN single point with band energies (6 atoms, 60 k-points, bands at 114 k-points): 4 s on 16 vCPUs (AMD EPYC).", "Our DFT code, r²SCAN single point with band energies, 4 runs (6 atoms): from 3 s (60 k-points, bands at 11 k-points) to 12 s (108 k-points, bands at 4 k-points) on 4 vCPUs, summing to 24 s.", "Our DFT code, HSE06 single point with band energies (6 atoms, 108 k-points, bands at 5 k-points): 82 s on 16 vCPUs (AMD EPYC).", "Our DFT code, r²SCAN DFPT Γ-point phonons, permittivity and Born charges with their ground state (6 atoms, 108 k-points, further k-points of its own for the field's response): 32 s on 16 vCPUs (AMD EPYC).", "pydefect, finite-size charge corrections, 19 runs: 2 to 4 s each on 4 vCPUs, summing to 50 s.", "Its runs, timed or not, include those on the perfect crystal, and the semilocal search for the defect's structures."]}}